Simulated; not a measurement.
{"formula": "Yb3BiRu4O14", "space_group": "R-3m", "property": "relaxed structure and formation energy", "method": {"name": "r²SCAN", "program": "dft", "known_error": "On oxides and halides in our tests, it missed measured formation enthalpies by 0.07 eV per atom and volumes by 1% on average. Its competing phases and elements may have used any of our builds. Put on one zero, their energies agreed within 0.13 meV per atom in nine of ten, but about one magnetic run in fifty ended in another state."}, "notes": ["A learned potential took the relaxation's first steps, and DFT finished it. No distortion of lower symmetry was looked for, except any that an order of spins or orbitals brings, so the crystal may be unstable against one.", "The values with spin–orbit coupling rest on a further run, with no atom moved and the spins started along c. All the others leave it out.", "The hull is built from a list of measured and predicted phases of these elements, in the same method. Most of those were relaxed by a learned potential and then loosely by DFT, which in a few left the potential's cell as it was.", "In our tests the cohesive energies of 22 transition metals missed by 0.4 eV per atom on average, and a compound carries its elements' errors in proportion.", "Without spin–orbit coupling, which lowers free atoms of Tl, Pb, Bi and Po, the cohesive energy is too high.", "The states at the Fermi level are averaged over about 0.1 eV.", "A label such as Ru1 counts that element's sites, in the structure's order.", "The formation energy is relative to fcc Yb, rhombohedral Bi, hcp Ru and O₂ molecules.", "Our list of phases has no other structure of this formula, so none was compared.", "r²SCAN binds trivalent Yb too weakly, by about 0.6 eV for each Yb atom beyond its usual error, and divalent YbCl₂ by 0.4, in our tests against measurement. It also puts Yb's filled 4f levels too high, which narrows the gap of a compound of divalent Yb or closes it.", "The magnetic orders were compared without spin–orbit coupling, which is strong on Ru, and can change which is lowest.", "r²SCAN can give a metal moments that are too large, or that the real one lacks, and can choose the wrong order."], "caution": "Some of these results are doubtful; see the notes after them.", "structure": {"cell": {"a": 7.204, "c": 17.48}, "sites": [["Yb", "9d", 0.5, 0, 0.5], ["Bi", "3a", 0, 0, 0], ["Ru", "3b", 0, 0, 0.5], ["Ru", "9e", 0.5, 0, 0], ["O", "6c", 0, 0, 0.1297], ["O", "18h", 0.1375, 0.8625, 0.6943], ["O", "18h", 0.1398, 0.8602, 0.4447]], "relaxed_in": "r²SCAN", "before_relaxation": {"source": "a guess, made by putting other elements into another crystal's structure, and relaxing or resizing it with learned potentials", "space_group": "R-3m", "cell": {"a": 7.193, "c": 17.515}, "sites": [["Yb", "9d", 0.5, 0, 0.5], ["Bi", "3a", 0, 0, 0], ["Ru", "3b", 0, 0, 0.5], ["Ru", "9e", 0.5, 0, 0], ["O", "6c", 0, 0, 0.1301], ["O", "18h", 0.1382, 0.8618, 0.6957], ["O", "18h", 0.1396, 0.8604, 0.4448]]}}, "values": {"formation_energy_eV_per_atom": -2.007, "energy_above_hull_meV_per_atom": 3, "cohesive_energy_eV_per_atom": 5.34, "band_gap_eV": 0.0, "states_at_fermi_level_per_eV_per_atom": 0.81, "unenhanced_sommerfeld_coefficient_mJ_per_K2_per_mol_of_atoms": 1.9, "density_g_per_cm3": 8.6, "volume_Å3_per_atom": 11.9, "magnetic_order": "ferrimagnetic", "kind_of_order_is_decided_in_this_method": false, "net_moment_μB_per_formula_unit": 0.65, "formation_energy_with_spin_orbit_eV_per_atom": -1.999, "band_gap_with_spin_orbit_eV": 0.0, "states_at_fermi_level_with_spin_orbit_per_eV_per_atom": 0.78, "dimensions_of_bonding": 3, "is_polar": false, "nearest_neighbours_Å": {"Ru–O": 1.98, "Yb–O": 2.18, "Bi–O": 2.27}, "neighbours": {"Yb": "8 O (2 at 2.18 and 6 at 2.46 Å, the nearest two 180° apart)", "Bi": "8 O (2 at 2.27 and 6 at 2.49 Å)", "Ru1 and Ru2": "6 O at 1.98 to 1.99 Å [RuO₆ octahedron, angles 82 to 98°]", "O1": "3 Yb at 2.18 Å and 1 Bi at 2.27 Å", "O2": "2 Ru at 1.98 Å (130° apart), 1 Yb at 2.46 Å and 1 Bi at 2.49 Å", "O3": "2 Ru at 1.98 and 1.99 Å (129° apart) and 2 Yb at 2.46 Å"}, "shortest_distances_of_other_pairs_Å": {"Yb–Bi": 3.58, "Yb–Ru": 3.58, "Ru–Ru": 3.58, "Yb–Yb": 3.6, "Bi–Ru": 3.6}, "lowest_mixture_of_other_formulas": [{"formula": "Yb2Ru2O7", "space_group": "Fd-3m", "share_of_atoms": 0.75, "formation_energy_eV_per_atom": -2.269, "structure_is_from": "the Materials Project"}, {"formula": "RuO2", "space_group": "P4_2/mnm", "share_of_atoms": 0.136, "formation_energy_eV_per_atom": -1.193, "structure_is_from": "the Materials Project"}, {"formula": "Bi2O3", "space_group": "P2_1/c", "share_of_atoms": 0.114, "formation_energy_eV_per_atom": -1.284, "structure_is_from": "the Materials Project"}], "energy_above_that_mixture_meV_per_atom": 3}, "notes_on_the_results": {"notes": ["Through its 8 O, Yb shares edges with 4 Yb, 2 Bi and 6 Ru. Through its 8 O, Bi shares edges with 6 Yb and 6 Ru. Through its 6 O, Ru1 shares edges with 6 Yb, and corners with 6 Ru (Ru–O–Ru 129°). Through its 6 O, Ru2 shares edges with 4 Yb and 2 Bi, and corners with 6 Ru (Ru–O–Ru 129 to 130°).", "The relaxed crystal is itself among the listed phases, one built by analogy with a form of Sm₃BiRu₄O₁₄.", "The magnetic order is undecided, since the lowest states are too close to rank with confidence.", "In its magnetic order, a distortion shifts atoms by up to 0.03 Å, which is averaged out in the structure that is given. Before that averaging, Yb has 8 O (2 at 2.18 and 6 at 2.44 to 2.48 Å); Ru2 has 6 O (2 at 1.97, 2 at 1.98 and 2 at 1.99 Å).", "With an open 4f shell on Yb, the crystal may really have a gap: in our tests r²SCAN left none in NaYbS₂, to which HSE06 gave 2.2 eV."]}, "run_times": {"relaxation_and_ground_state": ["The learned potential PET-MAD, first guess at the structure, which DFT may not use (22 atoms): 14 s on 4 vCPUs (AMD EPYC).", "r²SCAN single point, 6 runs (22 atoms): from 21 s (4×4×4 k-mesh, light settings) to 48 s (50 k-points, spin-polarised) on 4 vCPUs (Intel Xeon), summing to 3.8 min.", "r²SCAN single point, 29 runs (spin-polarised): from 11 s (22 atoms, 4×4×4 k-mesh, light settings) to 6.6 min (44 atoms, 216 k-points) on 16 vCPUs (Intel Xeon), summing to 19 min.", "r²SCAN relaxation, 4 runs (spin-polarised): from 45 s (22 atoms, 196 k-points, 6 steps) to 3.9 min (44 atoms, 72 k-points, 7 steps) on 16 vCPUs (Intel Xeon), summing to 7.6 min.", "r²SCAN single point with band energies (22 atoms, 432 k-points, bands at 239 k-points, spin-polarised): 2.3 min on 16 vCPUs (Intel Xeon).", "r²SCAN single point with density of states (22 atoms, 4×4×4 k-mesh, 8×8×8 k-mesh for the density of states, spin-polarised): 53 s on 16 vCPUs (AMD EPYC).", "r²SCAN+SOC single point with density of states (22 atoms, 4×4×4 k-mesh, 8×8×8 k-mesh for the density of states): 3.2 min on 16 vCPUs (Intel Xeon).", "Together these used 9.0 vCPU-hours."]}}